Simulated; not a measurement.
{"formula": "SiPF", "space_group": "R3m", "property": "band gap", "method": {"name": "HSE06, without phonons or spin–orbit coupling, but for the values that name the coupling", "program": "dft", "known_error": "In our tests on 150 semiconductors to which it gave 1 to 4 eV, HSE06 missed the measured gap by 0.3 eV on average, and was up to about 1 eV too narrow in ionic ones."}, "notes": ["Coordinates of k are in the reciprocal axes of the conventional cell."], "values": {"band_gap_eV": 3.35, "gap_type": "indirect", "valence_top_at": "Γ", "conduction_bottom_at": "zone-boundary point k = (0, 0.5, 1)", "least_direct_gap_eV": 3.6, "least_direct_gap_at": "zone-boundary point k = (0, 0.5, 1)", "band_gap_with_spin_orbit_eV": 3.33}, "structure": {"cell": {"a": 3.515, "c": 15.992}, "sites": [["Si", "3a", 0, 0, 0], ["P", "3a", 0, 0, 0.3924], ["F", "3a", 0, 0, 0.9001]], "relaxed_in": "r²SCAN+rVV10", "starting_structure": "a calculated one from the Alexandria database"}, "ground_state": {"method": "r²SCAN+rVV10", "program": "dft", "energy_above_hull_meV_per_atom": 81, "band_gap_eV": 2.82, "magnetic_order": "none"}, "notes_on_the_results": {"notes": ["The gap with spin–orbit coupling is HSE06's, less the 0.02 eV that the coupling takes from the gap in r²SCAN on this structure."]}, "run_times": {"this_property": ["HSE06 single point with band energies (3 atoms, 196 k-points, bands at 3 k-points): 10 s on 16 vCPUs (AMD EPYC).", "r²SCAN single point, 2 runs (3 atoms): 6 s (196 k-points) and 9 s (864 k-points) on 4 vCPUs (AMD EPYC).", "r²SCAN single point with band energies, 2 runs (3 atoms, 196 k-points): 5 s (bands at 17 k-points) and 8 s (bands at 98 k-points) on 4 vCPUs (AMD EPYC).", "r²SCAN+SOC single point with band energies (3 atoms, 196 k-points, with a search for the band edges over many further k-points): 11 s on 4 vCPUs (AMD EPYC).", "Together these used 5.3 vCPU-minutes.", "Of these, the runs added for a study of the band edges with spin–orbit coupling (methods run: r²SCAN, r²SCAN+SOC) used 2.6 vCPU-minutes.", "A calculation may also rest on runs that weren't added for it."]}}